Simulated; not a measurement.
{"formula": "Tl2Mg2USe6", "space_group": "C2/m", "property": "relaxed structure and formation energy", "method": {"name": "r²SCAN+rVV10", "program": "dft", "known_error": "On compounds of Pa to Cm in our tests, with or without rVV10, it missed over 50 measured formation enthalpies by 0.07 to 0.08 eV per atom and 147 volumes by 2.2% on average. Its competing phases and elements may have used any of our builds. Put on one zero, their energies agreed within 0.13 meV per atom in nine of ten, but about one magnetic run in fifty ended in another state."}, "notes": ["A learned potential took the relaxation's first steps, and DFT finished it. No distortion of lower symmetry was looked for, except any that an order of spins or orbitals brings, so the crystal may be unstable against one.", "The values with spin–orbit coupling rest on a further run, with no atom moved. All the others leave it out. With Pa to Cm we haven't tested the coupling's effect on the formation energy against measurement, and it can differ much between functionals and between programs.", "The hull is built from a list of measured and predicted phases of these elements, in the same method. Most of those were relaxed by a learned potential and then loosely by DFT, which in a few left the potential's cell as it was.", "In our tests the cohesive energies of Th to Cm missed by up to 1 eV per atom.", "Without spin–orbit coupling, which lowers free atoms of Tl, Pb, Bi and Po, the cohesive energy is too high.", "A label such as Se1 counts that element's sites, in the structure's order.", "Our list of phases has no other structure of this formula, so none was compared.", "Uranium has no stable isotope, so this crystal is radioactive.", "Without spin–orbit coupling, a narrow gap in r²SCAN+rVV10 of a compound of Sb, Te, Hg or Tl can be too wide as well as too narrow.", "With spin–orbit coupling a gap in r²SCAN+rVV10 is usually too narrow, so it needn't be nearer the real one than the gap without."], "values": {"formation_energy_eV_per_atom": -1.048, "energy_above_hull_meV_per_atom": 60, "cohesive_energy_eV_per_atom": 3.83, "band_gap_eV": 0.85, "gap_is_direct": false, "least_direct_gap_eV": 0.87, "density_g_per_cm3": 6.37, "volume_Å3_per_atom": 27.73, "magnetic_order": "none", "formation_energy_with_spin_orbit_eV_per_atom": -1.042, "band_gap_with_spin_orbit_eV": 0.71, "least_direct_gap_with_spin_orbit_eV": 0.71, "dimensions_of_bonding": 3, "is_polar": false, "nearest_neighbours_Å": {"U–Se": 2.69, "Mg–Se": 2.74, "Tl–Se": 3.21}, "neighbours": {"Tl": "6 Se (2 at 3.21, 2 at 3.23 and 2 at 3.26 Å)", "Mg": "6 Se (4 at 2.74 and 2 at 2.77 Å) [MgSe₆ octahedron]", "U": "6 Se (4 at 2.69 and 2 at 2.70 Å) [USe₆ octahedron]", "Se1": "1 U at 2.70 Å, 2 Mg at 2.77 Å and 2 Tl at 3.21 Å", "Se2": "1 U at 2.69 Å, 2 Mg at 2.74 Å and 2 Tl at 3.23 and 3.26 Å"}, "shortest_distances_of_other_pairs_Å": {"Mg–Mg": 3.85, "Mg–U": 3.88, "Tl–Tl": 3.89}, "lowest_mixture_of_other_formulas": [{"formula": "Tl4USe4", "space_group": "C2/m", "share_of_atoms": 0.351, "formation_energy_eV_per_atom": -0.854, "structure_is_from": "Alexandria"}, {"formula": "MgSe", "space_group": "Fm-3m", "share_of_atoms": 0.26, "formation_energy_eV_per_atom": -1.473, "structure_is_from": "the Materials Project"}, {"formula": "TlU2Se6", "space_group": "Immm", "share_of_atoms": 0.234, "formation_energy_eV_per_atom": -1.154, "structure_is_from": "the Materials Project"}, {"formula": "MgSe2", "space_group": "Pa-3", "share_of_atoms": 0.156, "formation_energy_eV_per_atom": -1.004, "structure_is_from": "the Materials Project"}], "energy_above_that_mixture_meV_per_atom": 60}, "structure": {"cell": {"a": 6.725, "b": 11.76, "c": 8.052, "beta": 106.69}, "sites": [["Tl", "4g", 0, 0.1664, 0], ["Mg", "4h", 0, 0.3298, 0.5], ["U", "2c", 0, 0, 0.5], ["Se", "4i", 0.2608, 0, 0.3001], ["Se", "8j", 0.2331, 0.1622, 0.7003]], "relaxed_in": "r²SCAN+rVV10", "before_relaxation": {"source": "a calculated one from the Alexandria database", "space_group": "C2/m", "cell": {"a": 6.817, "b": 11.845, "c": 8.183, "beta": 106.35}, "sites": [["Tl", "4g", 0, 0.1659, 0], ["Mg", "4h", 0, 0.3301, 0.5], ["U", "2c", 0, 0, 0.5], ["Se", "4i", 0.2605, 0, 0.3022], ["Se", "8j", 0.23, 0.1624, 0.6981]]}}, "notes_on_the_results": {"notes": ["Through its 6 Se, Tl shares edges with 3 Tl, 4 Mg and 2 U, and corners with 4 Mg and 2 U. Through its 6 Se, Mg shares edges with 4 Tl, 3 Mg and 3 U, and corners with 4 Tl. Through its 6 Se, U shares edges with 4 Tl and 6 Mg, and corners with 4 Tl.", "The formation energy is relative to hcp Tl, hcp Mg, α-U and trigonal Se.", "No moments survive from a start with parallel spins.", "The band gap is indirect, from a point near k = (0, 0.32, 0.5) to the zone-boundary point k = (0, 1, 0.5). The least direct gap lies at a point near k = (0, 0.32, 0.5). Here k is in the reciprocal axes of the conventional cell.", "Spin–orbit coupling changes the gap by at most a third, and on average narrows the direct gaps by under a third of the least one, so the bands are taken not to be inverted by it."]}, "run_times": {"relaxation_and_ground_state": ["The learned potential PET-OMat, first guess at the structure, which DFT may not use (11 atoms): 7 s on 4 vCPUs (AMD EPYC).", "r²SCAN+rVV10 single point, 2 runs (11 atoms): 20 s (45 k-points) and 44 s (30 k-points, spin-polarised) on 4 vCPUs (Intel Xeon).", "r²SCAN+rVV10 single point (11 atoms, 192 k-points): 20 s on 16 vCPUs (Intel Xeon).", "r²SCAN+rVV10 relaxation, 2 runs (11 atoms): 66 s (180 k-points, 2 steps) and 2.4 min (80 k-points, 8 steps) on 16 vCPUs (Intel Xeon).", "r²SCAN+rVV10 single point with band energies, 2 runs (11 atoms, 80 k-points): 13 s (bands at 54 k-points) and 16 s (bands at 116 k-points) on 16 vCPUs (Intel Xeon).", "r²SCAN+rVV10 single point with band energies (11 atoms, 80 k-points, bands at 10 k-points): 41 s on 4 vCPUs (Intel Xeon).", "r²SCAN+rVV10+SOC single point with band energies, 2 runs (11 atoms, 45 k-points): 16 s (with a search for the band edges over many further k-points) and 44 s (bands at 12 k-points) on 16 vCPUs (Intel Xeon).", "Together these used 92 vCPU-minutes."]}}